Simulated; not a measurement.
{"formula": "Ba2Sr2PdAu2", "space_group": "C2/m", "property": "optical response and colour of a metal", "method": {"name": "r²SCAN", "program": "dft", "known_error": "In our tests on 21 metals, its reflectance near 633 nm missed the measured one by 4 percentage points in the median, but by 19 to 28 in copper, TiN and AuAl₂, and in an earlier test by 38 in VN."}, "notes": ["The spectrum is that of independent particles, without local fields or spin–orbit coupling. The free electrons' damping isn't calculated, but taken as 0.1 eV. The transitions between bands are smeared by 0.1 eV, and their lifetimes, which would smooth peaks and dips, are left out.", "A reflectance is a flat surface's at normal incidence, and the colour is that of its mirror reflection in daylight. They and ε are means over polarisations. The film is free-standing and has that mean ε, and the sunlight is AM1.5G. The sphere is far smaller than the wavelength, and a value for a range is a mean over photon energy. The dip is the lowest clear local minimum from 390 to 750 nm, and its place is only rough.", "r²SCAN puts the filled d bands of Au too high, so any transitions from them begin too low, in a true metal by some tenths of an eV.", "The lowest plasmon is taken as the first energy at which ε₁ rises through zero with an ε₂ under 2, or under 5 if that zero is sharp. The strongest peak of energy loss can lie far higher."], "structure": {"cell": {"a": 15.399, "b": 4.363, "c": 8.557, "beta": 117.38}, "sites": [["Ba", "4i", 0.4639, 0, 0.23], ["Sr", "4i", 0.2147, 0, 0.2791], ["Pd", "2a", 0, 0, 0], ["Au", "4i", 0.1133, 0, 0.5424]], "relaxed_in": "r²SCAN", "starting_structure": "a calculated one from the Alexandria database"}, "values": {"unscreened_plasma_energy_of_free_electrons_eV": 2.56, "least_unscreened_plasma_energy_over_polarisations_eV": 2.27, "polarisation_of_plasmon_and_onset": "in the direction in which the crystal conducts best", "lowest_plasmon_eV": 7.94, "interband_onset_eV": null, "reflectance_percent": {"450 nm": 26, "550 nm": 50, "633 nm": 52, "650 nm": 52}, "permittivity_at_633_nm": {"ε1": -3.6, "ε2": 8.5}, "dip_in_reflectance": {"wavelength_nm": 450, "reflectance_percent": 26}, "interband_ε2": {"0.5 eV": 41, "0.75 eV": 32, "1 eV": 24, "1.25 eV": 18, "1.5 eV": 12, "2 eV": 8.3, "3 eV": 5.0, "5 eV": 4.0}, "plasmonic_quality_−ε1/ε2_at_633_nm": 0.42, "colour_CIELAB": {"L*": 75, "a*": -5, "b*": 25, "C*": 25}, "sunlight_absorbed_by_an_opaque_piece_percent": 47, "daylight_through_a_10_nm_film_percent": 52, "width_of_hyperbolic_range_eV": 0.0, "absorption_of_a_small_sphere_in_water_um2_per_um3": {"400 to 700 nm": 36, "700 to 1350 nm": 9.8}, "mean_interband_ε2_from_800_to_2500_nm": 24}, "ground_state": {"method": "r²SCAN", "program": "dft", "energy_above_hull_meV_per_atom": 58, "magnetic_order": "none"}, "notes_on_the_results": {"notes": ["The free electrons' plasma energy is 2.56 eV (2.9 nearly perpendicular to the bc plane, 2.4 along b and 2.3 at 8° from c). The plasmon is given for light polarised in the direction in which the crystal conducts best. That polarisation's ε₁ first rises through zero at 2.65 eV, but with an ε₂ of 3.3 that is too damped to count as a plasmon. With such a loss a zero counts only if its width is under a fifth of its energy, and this one's width is 0.84 eV. The lowest zero that is sharp, or has little loss, is the plasmon at 7.94 eV.", "Up to 8 eV, the mean ε₂ of the transitions between bands has a local peak of 5.6 at 3.4 eV. For light polarised in the direction in which the crystal conducts best, the ε₂ of the transitions between bands is already over 1 at 0.3 eV, the lowest energy that is looked at, so no onset is given. A clear window, in which it stays under 1 just above the plasmon, is looked for only where the plasmon lies under 5 eV.", "At 633 nm, by axis, ε is −6.3 + 7.0i at 55° from a, −2.7 + 11i at 28° from c and −1.8 + 7.8i along b. Depending on the polarisation, the reflectance runs from 44 to 61%, a contrast of 18 points by the unrounded values.", "Between 0.5 and 5 eV, a small sphere of it in water absorbs with its most prominent peak at 2.46 eV, where its cross-section for each volume is 53 μm² per μm³ and ε is −1.9 + 2.9i for the polarisation that absorbs most. By 5 eV that cross-section has risen further, to 73. The sphere's plasmon needs ε₁ near −3.5 and a small ε₂.", "From 3.18 eV to 5.30 eV, ε₁ is negative for one polarisation and positive for another, and that is the widest of several such stretches. But to count as hyperbolic it has to be larger in size than ε₂ in both, and no such range is 0.05 eV wide. Within that stretch it comes nearest at 4.56 eV, where ε is −1.2 + 3.6i at 10° from a and 1.4 + 4.2i at 17° from c."]}, "run_times": {"this_property": ["r²SCAN single point with independent-particle optics (7 atoms, 240 k-points, 142 bands, k·p interpolation between the k-points): 2.3 min on 4 vCPUs (AMD EPYC)."]}}